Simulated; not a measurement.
{"formula": "In2Nb3Cl9", "space_group": "C2/m", "property": "elastic stiffness", "method": {"name": "r²SCAN, from the stresses under strains of about 1% with the atoms relaxed, at 0 K", "program": "dft", "known_error": "In our tests of r²SCAN on semiconductors and insulators without moments, the bulk modulus was typically 6% from the measured one (167 crystals), and the shear modulus 4%, mostly too high (57)."}, "notes": ["The constants are the independent ones, in Voigt's notation, with x along a and y in the plane of a and b.", "The first three moduli are a polycrystal's, as Hill's means of Reuss's and Voigt's bounds, and they give the sound speeds and the Debye temperature. The hydrostatic bulk modulus is a single crystal's, in the limit of zero pressure. The minimum conductivity is Cahill's estimate of what vibrations alone would carry in the same solid fully disordered, at high temperature, and isn't the crystal's.", "An elastically stable crystal can still have unstable vibrations."], "caution": "Some of these results are doubtful; see the notes after them.", "values": {"bulk_modulus_GPa": 12.8, "shear_modulus_GPa": 5.3, "young_modulus_GPa": 14.0, "poisson_ratio": 0.32, "elastically_stable": true, "elastic_constants_GPa": {"C11": 17.5, "C12": 13.6, "C13": 5.5, "C22": 19.1, "C23": 8.2, "C33": 27.7, "C44": 5.9, "C55": 3.0, "C66": 10.8, "C15": -0.9, "C25": -0.1, "C35": -2.5, "C46": -0.6}, "density_g_per_cm3": 3.74, "hydrostatic_bulk_modulus_GPa": 12.5, "bulk_modulus_bounds_GPa": [12.5, 13.2], "shear_modulus_bounds_GPa": [4.2, 6.4], "universal_anisotropy_index": 2.6, "bulk_over_shear_modulus": 2.41, "young_moduli_along_x_y_z_GPa": [7.5, 7.6, 22.0], "linear_compressibilities_along_x_y_z_per_TPa": [41.9, 10.8, 27.9], "longitudinal_sound_speed_km_per_s": 2.31, "transverse_sound_speed_km_per_s": 1.19, "mean_sound_speed_km_per_s": 1.34, "debye_temperature_K": 134, "minimum_lattice_thermal_conductivity_W_per_m_K": 0.3}, "structure": {"cell": {"a": 11.294, "b": 15.105, "c": 9.608, "beta": 116.26}, "sites": [["In", "8j", 0.1059, 0.1488, 0.3429], ["Nb", "4i", 0.3959, 0, 0.1322], ["Nb", "8j", 0.1239, 0.4038, 0.1416], ["Cl", "4g", 0, 0.2718, 0], ["Cl", "4i", 0.2031, 0, 0.6658], ["Cl", "4i", 0.264, 0, 0.2973], ["Cl", "8j", 0.025, 0.3859, 0.3223], ["Cl", "8j", 0.2178, 0.2198, 0.6747], ["Cl", "8j", 0.2324, 0.1145, 0.988]], "relaxed_in": "r²SCAN", "starting_structure": "a calculated one from the Materials Cloud three-dimensional crystals database, as copied in the data set Massive Atomic Diversity"}, "ground_state": {"method": "r²SCAN", "program": "dft", "energy_above_hull_meV_per_atom": 0, "magnetic_order": "none"}, "notes_on_the_results": {"notes": ["The crystal is so anisotropic that its polycrystal's shear modulus, and what follows from that, is only a rough guide.", "The remaining notes are on the crystal's structure and ground state.", "At its size, the gap in r²SCAN is typically 20 to 40% too narrow, by our tests, and can be under half the real one."]}, "run_times": {"this_property": ["r²SCAN relaxation in a fixed cell for the elastic constants, 9 runs (28 atoms, 3×3×3 k-mesh): from 11 s (1 step) to 39 s (5 steps) on 16 vCPUs (AMD EPYC), summing to 4.3 min."]}}